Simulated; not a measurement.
{"formula": "Ca2Pd4AuSn3", "space_group": "P-4m2", "property": "plasma frequency and Fermi velocity", "method": {"name": "r²SCAN", "program": "The DFT code and BoltzTraP2 26.3.1", "known_error": "In our tests on 28 metals, its plasma frequencies missed the measured ones by 13% in the median and were mostly too high, most of all in the magnets Fe and FeSn, at 1.7 and 2.6 times the measured."}, "notes": ["BoltzTraP2 interpolated the bands from 1536 irreducible k-points. The sums over the Fermi surface are at 300 K, without spin–orbit coupling. The plasma frequency is Drude's, unscreened. All electrons are taken to have one mean free path λ, which isn't calculated. Correlations that make electrons heavier are left out."], "values": {"plasma_frequency_eV": 4.75, "rms_fermi_velocity_1e5_m_per_s": 6.18, "resistivity_times_mean_free_path_1e-16_ohm_m2": 14.1, "lowest_plasma_frequency_eV": 3.31, "highest_plasma_frequency_eV": 5.33, "resistivity_times_mean_free_path_along_best_axis_1e-16_ohm_m2": 11.1, "resistivity_times_mean_free_path_along_worst_axis_1e-16_ohm_m2": 30.0}, "structure": {"cell": {"a": 4.267, "c": 11.799}, "sites": [["Ca", "2g", 0, 0.5, 0.2661], ["Pd", "1a", 0, 0, 0], ["Pd", "1b", 0.5, 0.5, 0], ["Pd", "2g", 0, 0.5, 0.6486], ["Au", "1c", 0.5, 0.5, 0.5], ["Sn", "1d", 0, 0, 0.5], ["Sn", "2g", 0, 0.5, 0.8672]], "relaxed_in": "r²SCAN", "starting_structure": "a calculated one from the Alexandria database"}, "ground_state": {"method": "r²SCAN", "program": "dft", "energy_above_hull_meV_per_atom": 63, "magnetic_order": "none"}, "notes_on_the_results": {"notes": ["The plasma frequency is 5.33 eV in the ab plane and 3.31 along c, with a root mean square of 4.75. On their own k-mesh, these sums have 0.49 states per eV and atom at the Fermi level.", "The resistivity times λ is 11.1 × 10⁻¹⁶ Ω m² in the ab plane and 30.0 along c, with a harmonic mean of 14.1."]}, "run_times": {"this_property": ["r²SCAN single point with band energies (10 atoms, 196 k-points, bands at 45 k-points): 43 s on 4 vCPUs (Intel Xeon).", "r²SCAN single point with band energies, 9 runs (10 atoms, 196 k-points): from 15 s (bands at 105 k-points) to 38 s (bands at 768 k-points) on 16 vCPUs (AMD EPYC), summing to 4.0 min.", "BoltzTraP2, band interpolation and Boltzmann transport, 5 runs (10 atoms, 9 bands): from 6 s (45 irreducible k-points) to 24 s (1,536 irreducible k-points) on 4 vCPUs (AMD EPYC), summing to 59 s.", "Together these used 71 vCPU-minutes."]}}